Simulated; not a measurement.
{"series": "Si(CH3)3(N(C(CH3)(NCH(CH3)2))(CH(CH3)2))*, on the clean faces of conductors", "what_changes": "the face", "about": "These values are gathered from the members' own records, and the series may have further members that aren't given here. A pair of members is compared in the methods that have both. The methods disagree on it if two put it in opposite orders, each by more than any stated margin, and it's otherwise too close to tell if one is within that margin. Signs are counted likewise. A percentage is null where the mean size is within the margin. Agreement between methods doesn't show that they're right.", "quantities": [{"quantity": "the energy of Si(CH3)3(N(C(CH3)(NCH(CH3)2))(CH(CH3)2))(g) → Si(CH3)3(N(C(CH3)(NCH(CH3)2))(CH(CH3)2))*, in eV", "methods_and_checks": ["Plane-wave PAW DFT. rev-vdW-DF2 made the structures and vibrations, from starts that learned potentials proposed, and r²SCAN+rVV10, optB88-vdW and RPBE are single points on those structures. optB88-vdW is close kin to rev-vdW-DF2, so their agreement shows little, and RPBE has no dispersion, so it binds large fragments too weakly. A star marks what is adsorbed. Each fragment is alone in its cell on a clean face, where a film that grows is crowded and rough. Energies are electronic, with no zero-point energy unless they say so. Against 9 binding energies of H, O and small molecules on Ru, Rh and Ir, derived from measurements, the mean absolute error was 0.33 eV (29% of the mean size) in rev-vdW-DF2, 0.49 (43%) in r²SCAN+rVV10, 0.33 (29%) in optB88-vdW and 0.29 (25%) in RPBE. In rev-vdW-DF2, all of them were too strong. RPBE's error is mostly that of NH₃ and two alkanes, which it binds too weakly or not at all. In rev-vdW-DF2, 7 differences between them of over 0.2 eV (0.61 on average) were 25% off, and 100% had the right sign. So rev-vdW-DF2 missed our pass mark (0.2 eV and 25%, with differences under 50% off and 85% right in sign). Trends between faces are barely tested. No measured case had a halogen, a precursor or a large ligand, or was on Mo or a compound."], "members": [{"member": "Co(0001)", "rev-vdW-DF2": -0.95, "r²SCAN+rVV10": -1.17, "optB88-vdW": -1.19, "RPBE": 0.75}, {"member": "Cu(111)", "rev-vdW-DF2": -0.84, "r²SCAN+rVV10": -1.09, "optB88-vdW": -1.1, "RPBE": 0.59}], "agreement": {"margin": 0.05, "all methods but RPBE": {"on_each_member's_sign": {"agree": 2, "disagree": 0}, "on_each_pair's_order": {"agree": 1, "disagree": 0}}, "all methods": {"on_each_member's_sign": {"agree": 0, "disagree": 2}, "on_each_pair's_order": {"agree": 0, "disagree": 1}}, "r²SCAN+rVV10 against rev-vdW-DF2": {"on_each_member's_sign": {"agree": 2, "disagree": 0}, "on_each_pair's_order": {"agree": 1, "disagree": 0}, "mean_difference": -0.235, "mean_absolute_difference_as_percent_of_the_mean_size": 26.3, "mean_absolute_difference_in_changes_between_members_as_percent_of_their_mean_size": 27.3}, "optB88-vdW against rev-vdW-DF2": {"on_each_member's_sign": {"agree": 2, "disagree": 0}, "on_each_pair's_order": {"agree": 1, "disagree": 0}, "mean_difference": -0.25, "mean_absolute_difference_as_percent_of_the_mean_size": 27.9, "mean_absolute_difference_in_changes_between_members_as_percent_of_their_mean_size": 18.2}, "RPBE against rev-vdW-DF2": {"on_each_member's_sign": {"agree": 0, "disagree": 2}, "on_each_pair's_order": {"agree": 0, "disagree": 1}, "mean_difference": 1.56, "mean_absolute_difference_as_percent_of_the_mean_size": 174.9, "mean_absolute_difference_in_changes_between_members_as_percent_of_their_mean_size": 245.5}}}]}